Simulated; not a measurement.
{"formula": "BaCa(CO3)2", "space_group": "P2_1/m", "property": "point defect", "of": {"defect": "O vacancy", "site": ["O", "4f", 0.3475, 0.5394, 0.1064]}, "method": {"name": "HSE06 supercell at one k-point, with the atoms held where r²SCAN left them after a search in PBEsol, and corrected for its size", "program": "VASP 6.6.1, with our DFT code for the band gap and the permittivities, and pydefect 0.10.1 for the correction", "known_error": "Seven anion vacancies' levels were 0.5 eV from measured ones on average."}, "notes": ["Only the nearest neighbours are listed, so longer bonds may be left out.", "The remaining notes are on the crystal's structure and ground state.", "The gap in r²SCAN is typically 20 to 30% too narrow, by our tests."], "caution": "Some of these results are doubtful; see the notes after them.", "values": {"host_band_gap_eV": 6.72, "stable_charges": [2, 0, -1, -2], "further_charges_may_be_stable": true, "transition_levels": [{"charges": "+2/0", "above_valence_band_eV": 2.5, "below_conduction_band_eV": 4.22}, {"charges": "0/-1", "above_valence_band_eV": 5.62, "below_conduction_band_eV": 1.11}, {"charges": "-1/-2", "above_valence_band_eV": 6.33, "below_conduction_band_eV": 0.39}]}, "structure": {"cell": {"a": 6.541, "b": 5.249, "c": 8.094, "beta": 106.21}, "sites": [["Ba", "2e", 0.2102, 0.25, 0.3518], ["Ca", "2e", 0.3038, 0.25, 0.8767], ["C", "2e", 0.7478, 0.25, 0.399], ["C", "2e", 0.7531, 0.25, 0.8854], ["O", "2e", 0.64, 0.25, 0.5085], ["O", "2e", 0.9374, 0.25, 0.8638], ["O", "4f", 0.1923, 0.5382, 0.6538], ["O", "4f", 0.3475, 0.5394, 0.1064]], "relaxed_in": "r²SCAN", "starting_structure": "a measured one from the Crystallography Open Database"}, "ground_state": {"method": "r²SCAN", "program": "our DFT code", "energy_above_hull_meV_per_atom": 0, "magnetic_order": "none"}, "notes_on_the_results": {"notes": ["Charges from +2 to −2 were calculated, in a supercell of 80 atoms whose images lie 10.3 Å apart. There, at one mean-value k-point, away from Γ, VASP relaxed twelve defect structures with PBEsol, and then, with r²SCAN, the best at each charge that the defect held. A relaxation stops, often at its first step in the second functional, once it is predicted to gain under 4 meV more in the first or 8 meV in the second, and that gain is counted. One that runs out of steps may have up to 50 meV left. The size correction (after Kumagai and Oba) uses a static permittivity of 7.4 to 9.6 by axis. Of three sites it is on the one that is lowest at a charge of +2, by 0.50 and 0.55 eV in PBEsol. Its other charges were started only there, and on another site its levels may differ. Of the four sites that O has, only three were calculated.", "VASP then ran HSE06 on five of the defect's structures and on the perfect cell, with the atoms held. Those are the states that were stable in r²SCAN or might become so, and the hybrid hasn't tested any other charge. The valence-band top is the perfect cell's highest level, moved by r²SCAN's step from its k-point to the true top, and the gap of 6.7 eV is HSE06's by our DFT code.", "As the Fermi level rises through the gap, the defect's charge goes from +2 to 0, then −1, then −2. (+2/0) lies 2.50 eV above the valence-band top and 4.22 eV below the conduction-band bottom. It takes more than one electron at once, but there the charge +1 lies 0.09 eV higher, so near that a negative U isn't shown. (0/−1) lies 5.62 eV above the valence-band top and 1.11 eV below the conduction-band bottom. (−1/−2) lies 6.33 eV above the valence-band top and 0.39 eV below the conduction-band bottom.", "Counting from the valence-band top, the study from r²SCAN's energies, in the same gap, has (+2/+1) at 2.34 eV; (+1/0) at 2.35 eV; (0/−1) at 5.41 eV; (−1/−2) at 6.18 eV.", "At a charge of +2, one C atom nearby moves 1.2 Å away from the site, and then has 3 O at 1.23 to 1.47 Å. At a charge of 0, its nearest C (at first 1.30 Å away) moves about 0.3 Å inwards. At a charge of −1, with one unpaired electron and 50% of the atoms' spin on one C, its nearest C (at first 1.30 Å away) moves about 0.25 Å inwards. At a charge of −2, its nearest C (at first 1.30 Å away) moves about 0.15 Å inwards.", "In the study in r²SCAN, the last electron at a charge of −1 and −2 is bound hardly more deeply, if at all, than one that traps itself in the perfect crystal, which gains 1.86 eV with its self-interaction avoided. So it may belong or pass to the host, and those charges may not be stable. HSE06 often makes so wide a gap too narrow, by a few tenths of an eV or, in the widest, by over 2 eV, so levels may lie further from one edge or both than is given, and one just inside the true gap may be missed."]}, "run_times": {"this_property": ["Our DFT code, r²SCAN single point (20 atoms, 36 k-points): 9 s on 4 vCPUs (AMD EPYC).", "Our DFT code, HSE06 single point with band energies (20 atoms, 24 k-points, bands at 2 k-points): 53 s on 16 vCPUs (AMD EPYC).", "Our DFT code, r²SCAN single point with band energies (20 atoms, 72 k-points, bands at 4 k-points): 15 s on 4 vCPUs (AMD EPYC).", "Our DFT code, r²SCAN DFPT Γ-point phonons, permittivity and Born charges with their ground state (20 atoms, 36 k-points, further k-points of its own for the field's response): 36 s on 16 vCPUs (AMD EPYC).", "pydefect, finite-size charge corrections, 18 runs: 1 to 3 s each on 4 vCPUs (AMD EPYC), summing to 36 s.", "Its runs, timed or not, include those on the perfect crystal, and the semilocal search for the defect's structures."]}}